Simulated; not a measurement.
{"formula": "CuCrIrO6", "space_group": "P-31c", "property": "magnetic moments under pressure", "method": {"name": "r²SCAN, from cells of slightly less and more volume with the shape and atoms relaxed, at 0 K", "program": "dft", "known_error": "In our tests of r²SCAN on three strongly magnetic metals, the net moment's fall with pressure was within 12% of the measured one in two of them, but three times too small in YFe₂, and in 29 crystals whose d ln m/d ln V was 1 or more, another meta-GGA found no magnetic order in half, and typically differed by a factor of two in the rest."}, "notes": ["The values leave out spin–orbit coupling.", "The remaining notes are on the crystal's structure and ground state.", "r²SCAN binds monovalent Cu in oxides too weakly against divalent Cu and the metal, by about 0.1 eV for each Cu atom in our test against measurement. So it makes Cu₂O unstable against CuO and Cu, though the real one is stable.", "Without a U, r²SCAN can turn an insulating oxide or halide with moments into a metal.", "The magnetic orders were compared without spin–orbit coupling, which is strong on Ir, and can change which is lowest.", "r²SCAN can give a metal moments that are too large, or that the real one lacks, and can choose the wrong order."], "caution": "Some of these results are doubtful; see the notes after them.", "structure": {"cell": {"a": 4.945, "c": 8.656}, "sites": [["Cu", "2b", 0, 0, 0], ["Cr", "2c", "1/3", "2/3", 0.25], ["Ir", "2d", "2/3", "1/3", 0.25], ["O", "12i", -0.006, 0.3495, 0.63]], "relaxed_in": "r²SCAN", "starting_structure": "a calculated one from the Alexandria database"}, "values": {"log_moment_slope_with_log_volume": 0.74, "hydrostatic_bulk_modulus_GPa": 122}, "ground_state": {"method": "r²SCAN", "program": "dft", "energy_above_hull_meV_per_atom": 154, "magnetic_order": "antiferromagnetic"}, "notes_on_the_results": {"notes": ["With 2% less and more volume (steps of 0.02 in ln V), and the shape and atoms relaxed, in the same magnetic order, the pressure changes by +2.67 and −2.22 GPa, which is a bulk modulus of 122 GPa. Each 1% of volume changes a by 0.24% and c by 0.52%.", "The integral of the spin density's size, which is 0.53 μB per atom, changes by −1.68% when squeezed and by +1.29% when stretched, so d ln m/d ln V is 0.74.", "Its elastic constants didn't settle whether the structure is mechanically stable, and these results are for it with its symmetry kept.", "The remaining notes are on the crystal's structure and ground state.", "In its magnetic order, a distortion strains the crystal by up to 3.0% and shifts atoms by up to 0.10 Å, which is averaged out in the structure that is given.", "Spin–orbit coupling takes the ground state's density of states at the Fermi level from 0.17 to 0.23 per eV per atom."]}, "run_times": {"this_property": ["r²SCAN relaxation in a fixed cell, 9 runs (36 atoms, 250 k-points, spin-polarised): from 64 s (4 steps) to 7.5 min (7 steps) on 16 vCPUs, summing to 31 min."]}}